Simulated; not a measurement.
{"material": "amorphous Tm₂O₃ on 4H-SiC", "family": "amorphous insulators on GaN and silicon carbide", "design": {"channel": "4H-SiC", "host": "Tm", "guest": null, "share": 0.5, "nitrogen": 0}, "what": "one cell of amorphous Tm₂O₃", "formula": "Tm40O60", "method": "Quenched from the melt with the learned potential PET-MAD, which also gave the vibrations, and relaxed with its cell in r²SCAN (our DFT code). The gap with vibrations is from one snapshot, so its difference from the gap at rest is noisy. A gap is at Γ. It passes over one filled level for every 20 anions, and up to as many empty ones that are spread over fewer than ten atoms. The optical permittivity is from r²SCAN in VASP.", "check_against_measurements": {"summary": "Barriers for holes were compared with 18 photoemission values from three groups, mostly of simple oxides on GaN. A change of insulator within one group's values was 0.63 eV off, against 1.03 eV for predicting no change, but among the metal oxides alone it was hardly better than predicting no change. Barriers for electrons failed the same check (1.6 eV off, no better than no change), and oxynitrides, the interface's own dipole and the other properties are unchecked.", "properties": {"barrier for holes": {"bar": "missed, with an error in a change of 0.63 eV, where 0.5 was allowed and predicting no change gives 1.03", "least_change_taken_as_resolved": "0.65 eV"}}, "failed": {"barrier for electrons": "an error in a change of 1.63 eV, against a bar of 0.50 and 1.60 for predicting no change"}}, "known_limit": "Against 12 measured cases on GaN and SiC, ten of this method's conduction edges were within about 0.8 eV, as often high as low. MgO's was about 3 eV too low, and that of an oxide of Al and Ti 1.5 eV too high. So a change in the barrier for electrons between insulators was no better than predicting none. Where our DFT code holds a lanthanide's 4f shell in the core, it uses pslibrary's PAW files with an added f projector. That projector was set by agreement with VASP, so a repeat in VASP isn't wholly independent.", "caveats": ["The learned potential treated Tm as Lu. DFT has Tm with its 4f shell in the core, so the edges leave out any 4f levels.", "By our own rule, a cell is partly crystallised if its cations' strongest Bragg peak is over half a perfect crystal's. Glassy ones have 0.15 to 0.4 of it, and some lie between.", "The hybrid's gaps of these glasses can miss those of real films by about 2 eV either way. Silica's is 9.9 eV against a measured 8.9 (Afanas'ev and Stesmans, 2000), and MgO's barriers on GaN are 2.3 eV for holes and 0.1 for electrons, against a measured 1.2 and 2.8 (Supardan and colleagues, 2019)."], "quench_ps": 14.4, "partly_crystallised": false, "density_g_cm3": 8.964, "optical_permittivity_zz": 3.775, "gap_ev": {"r2scan": 4.085, "hse06": 5.08, "dielectric_dependent_pbe0": 5.948, "dielectric_dependent_pbe0_with_vibrations": 5.763}, "cations": {"Tm": {"anions_around": 6.075, "median_bond_angstrom": 2.232}}, "largest_force_left_ev_angstrom": 0.012, "structure_from_learned_potential": {"lattice_angstrom": [[11.207, 0.0, 0.0], [0.0, 11.207, 0.0], [0.0, 0.0, 11.207]], "sites_fractional": [["Tm", 0.122, 0.3558, 0.3972], ["Tm", 0.9175, 0.8208, 0.9388], ["O", 0.4406, 0.1801, 0.6221], ["Tm", 0.0274, 0.7933, 0.6644], ["Tm", 0.7493, 0.0126, 0.7651], ["O", 0.7247, 0.1898, 0.4363], ["Tm", 0.3017, 0.0486, 0.6603], ["Tm", 0.0165, 0.6704, 0.2173], ["O", 0.9375, 0.4731, 0.8257], ["O", 0.2295, 0.4502, 0.5268], ["Tm", 0.4884, 0.8219, 0.4415], ["O", 0.3564, 0.6382, 0.2664], ["Tm", 0.0731, 0.9283, 0.4281], ["Tm", 0.275, 0.8255, 0.193], ["O", 0.6384, 0.9381, 0.374], ["O", 0.7032, 0.4064, 0.7193], ["O", 0.387, 0.6948, 0.8025], ["Tm", 0.3202, 0.5652, 0.6831], ["O", 0.5063, 0.4419, 0.4126], ["O", 0.1703, 0.1597, 0.0061], ["Tm", 0.6562, 0.3362, 0.3281], ["Tm", 0.9889, 0.3601, 0.1392], ["Tm", 0.7688, 0.8501, 0.2509], ["O", 0.6106, 0.4634, 0.1866], ["O", 0.4351, 0.9363, 0.5769], ["O", 0.1468, 0.409, 0.0394], ["O", 0.7303, 0.433, 0.4798], ["O", 0.9172, 0.2441, 0.0059], ["Tm", 0.2616, 0.322, 0.9111], ["O", 0.402, 0.8465, 0.0388], ["Tm", 0.236, 0.6238, 0.4273], ["O", 0.4652, 0.1648, 0.3802], ["Tm", 0.2769, 0.1519, 0.2882], ["O", 0.1351, 0.9572, 0.6067], ["Tm", 0.5377, 0.5966, 0.2968], ["Tm", 0.0605, 0.1674, 0.6044], ["Tm", 0.0469, 0.014, 0.1264], ["Tm", 0.8121, 0.3282, 0.8676], ["O", 0.6114, 0.9235, 0.8601], ["Tm", 0.7616, 0.1099, 0.0617], ["O", 0.4169, 0.2111, 0.8912], ["O", 0.6368, 0.6749, 0.6965], ["Tm", 0.5931, 0.5261, 0.5686], ["Tm", 0.029, 0.1393, 0.8834], ["Tm", 0.5395, 0.2688, 0.7556], ["Tm", 0.5615, 0.3368, 0.0417], ["O", 0.2905, 0.3441, 0.2994], ["O", 0.6624, 0.9531, 0.1151], ["O", 0.0644, 0.2264, 0.2601], ["O", 0.3897, 0.4171, 0.0253], ["O", 0.9587, 0.8356, 0.1284], ["O", 0.4049, 0.905, 0.3005], ["O", 0.1937, 0.6602, 0.0694], ["O", 0.631, 0.6852, 0.445], ["O", 0.8391, 0.3421, 0.2529], ["O", 0.8915, 0.6359, 0.6584], ["O", 0.1806, 0.9213, 0.0276], ["Tm", 0.7946, 0.2953, 0.5847], ["Tm", 0.2762, 0.489, 0.1605], ["O", 0.6716, 0.2077, 0.9168], ["O", 0.3865, 0.1077, 0.1426], ["Tm", 0.5045, 0.8333, 0.73], ["O", 0.3972, 0.6655, 0.5272], ["O", 0.9309, 0.8238, 0.4897], ["O", 0.3369, 0.9398, 0.81], ["O", 0.1099, 0.5125, 0.2914], ["Tm", 0.7644, 0.5848, 0.8039], ["Tm", 0.5339, 0.0453, 0.24], ["O", 0.8385, 0.6719, 0.2659], ["O", 0.6746, 0.1629, 0.6692], ["O", 0.6329, 0.2063, 0.1703], ["O", 0.7623, 0.7079, 0.9583], ["O", 0.2148, 0.1917, 0.485], ["O", 0.9457, 0.5452, 0.0794], ["O", 0.966, 0.0814, 0.472], ["O", 0.6279, 0.7167, 0.1737], ["O", 0.8742, 0.8689, 0.752], ["O", 0.909, 0.1922, 0.7412], ["Tm", 0.2609, 0.7841, 0.9147], ["Tm", 0.5848, 0.0755, 0.5227], ["O", 0.1636, 0.9934, 0.2693], ["O", 0.9045, 0.0108, 0.9522], ["O", 0.6649, 0.9187, 0.6207], ["O", 0.1447, 0.7643, 0.3358], ["Tm", 0.0365, 0.4999, 0.6581], ["O", 0.4519, 0.4226, 0.6637], ["Tm", 0.0779, 0.5561, 0.9397], ["Tm", 0.3812, 0.3182, 0.4935], ["Tm", 0.331, 0.0486, 0.976], ["Tm", 0.5862, 0.8154, 0.0155], ["O", 0.1471, 0.6529, 0.6055], ["O", 0.1751, 0.1744, 0.7609], ["O", 0.7028, 0.4568, 0.9606], ["O", 0.0718, 0.738, 0.854], ["Tm", 0.8863, 0.1715, 0.334], ["O", 0.868, 0.0371, 0.2124], ["O", 0.9892, 0.3424, 0.548], ["Tm", 0.7672, 0.7658, 0.5664], ["Tm", 0.7566, 0.576, 0.1139], ["O", 0.1873, 0.4729, 0.7954]]}, "structure_after_r2scan": {"lattice_angstrom": [[11.122, -0.149, 0.254], [-0.149, 11.123, 0.025], [0.254, 0.025, 11.564]], "sites_fractional": [["Tm", 0.1165, 0.3533, 0.3954], ["Tm", 0.9248, 0.8254, 0.9434], ["O", 0.4396, 0.1787, 0.6185], ["Tm", 0.0283, 0.7959, 0.6683], ["Tm", 0.7533, 0.0182, 0.763], ["O", 0.7247, 0.1908, 0.4413], ["Tm", 0.3033, 0.0406, 0.6658], ["Tm", 0.0118, 0.6677, 0.218], ["O", 0.9313, 0.4828, 0.8275], ["O", 0.2224, 0.4491, 0.5231], ["Tm", 0.4816, 0.8207, 0.4379], ["O", 0.3554, 0.6419, 0.2682], ["Tm", 0.0802, 0.9294, 0.4282], ["Tm", 0.274, 0.8289, 0.194], ["O", 0.6367, 0.9387, 0.3708], ["O", 0.7014, 0.4063, 0.7209], ["O", 0.3839, 0.6928, 0.7992], ["Tm", 0.3149, 0.5675, 0.6793], ["O", 0.5051, 0.4417, 0.4136], ["O", 0.1739, 0.1645, 0.9985], ["Tm", 0.6509, 0.3298, 0.3291], ["Tm", 0.9887, 0.3571, 0.1422], ["Tm", 0.7647, 0.8475, 0.2415], ["O", 0.6091, 0.4575, 0.1875], ["O", 0.4428, 0.93, 0.58], ["O", 0.1484, 0.4144, 0.04], ["O", 0.7265, 0.4314, 0.4803], ["O", 0.9177, 0.2539, 0.002], ["Tm", 0.2655, 0.3296, 0.9161], ["O", 0.4035, 0.849, 0.0391], ["Tm", 0.2305, 0.6224, 0.4268], ["O", 0.4723, 0.1718, 0.3778], ["Tm", 0.2785, 0.157, 0.2855], ["O", 0.142, 0.9549, 0.5995], ["Tm", 0.536, 0.5932, 0.2959], ["Tm", 0.0594, 0.1627, 0.6054], ["Tm", 0.0496, 0.0171, 0.1276], ["Tm", 0.8097, 0.3272, 0.8667], ["O", 0.616, 0.9147, 0.8553], ["Tm", 0.7681, 0.1144, 0.0656], ["O", 0.4219, 0.2193, 0.893], ["O", 0.636, 0.6739, 0.6883], ["Tm", 0.5891, 0.5273, 0.5621], ["Tm", 0.0298, 0.142, 0.8828], ["Tm", 0.5357, 0.273, 0.7482], ["Tm", 0.5566, 0.3268, 0.0444], ["O", 0.2894, 0.35, 0.2967], ["O", 0.6622, 0.9536, 0.113], ["O", 0.0659, 0.2218, 0.2567], ["O", 0.3904, 0.4186, 0.0296], ["O", 0.9569, 0.833, 0.1301], ["O", 0.3978, 0.9095, 0.3055], ["O", 0.192, 0.6625, 0.0724], ["O", 0.6279, 0.6872, 0.4397], ["O", 0.8399, 0.3309, 0.259], ["O", 0.889, 0.6423, 0.662], ["O", 0.184, 0.9235, 0.0295], ["Tm", 0.7929, 0.2989, 0.5825], ["Tm", 0.2735, 0.4949, 0.1602], ["O", 0.6748, 0.1974, 0.9229], ["O", 0.3933, 0.113, 0.1398], ["Tm", 0.5106, 0.8304, 0.7285], ["O", 0.3922, 0.6615, 0.5221], ["O", 0.9409, 0.8214, 0.5013], ["O", 0.3437, 0.9413, 0.8143], ["O", 0.1053, 0.5095, 0.2895], ["Tm", 0.7575, 0.5865, 0.8008], ["Tm", 0.5341, 0.0456, 0.2416], ["O", 0.8291, 0.6681, 0.2622], ["O", 0.6712, 0.1625, 0.669], ["O", 0.6364, 0.2062, 0.1726], ["O", 0.7641, 0.7077, 0.9545], ["O", 0.2119, 0.1924, 0.4763], ["O", 0.9432, 0.5409, 0.0835], ["O", 0.9682, 0.0795, 0.4731], ["O", 0.6254, 0.7152, 0.1677], ["O", 0.8997, 0.8963, 0.7692], ["O", 0.9067, 0.1915, 0.7464], ["Tm", 0.2634, 0.7835, 0.9204], ["Tm", 0.588, 0.0729, 0.5245], ["O", 0.1664, 0.9923, 0.2638], ["O", 0.9172, 0.0149, 0.9727], ["O", 0.6795, 0.9197, 0.6203], ["O", 0.1398, 0.7613, 0.335], ["Tm", 0.0344, 0.499, 0.6622], ["O", 0.445, 0.4223, 0.6588], ["Tm", 0.0733, 0.5549, 0.9399], ["Tm", 0.3756, 0.3159, 0.4949], ["Tm", 0.3367, 0.052, 0.9776], ["Tm", 0.5884, 0.8167, 0.0141], ["O", 0.1471, 0.652, 0.6091], ["O", 0.1748, 0.1646, 0.7521], ["O", 0.6946, 0.4536, 0.959], ["O", 0.0768, 0.7368, 0.857], ["Tm", 0.8848, 0.1617, 0.3378], ["O", 0.8648, 0.0331, 0.2144], ["O", 0.9879, 0.3412, 0.5533], ["Tm", 0.7666, 0.7624, 0.5549], ["Tm", 0.7519, 0.5743, 0.1054], ["O", 0.182, 0.4689, 0.7958]]}, "run_times": ["r²SCAN and HSE06 on the channel's crystal in our DFT code (8 atoms): 8 s on 16 vCPUs (Intel Xeon).", "melt, quench and vibrations of the glass with PET-MAD, 6 runs (100 atoms): 1,040 to 2,305 s each on 4 vCPUs (AMD EPYC, Intel Xeon).", "r²SCAN relaxation of the glass in our DFT code, 6 runs (100 atoms): 101 to 878 s each on 16 vCPUs (AMD EPYC, Intel Xeon).", "levels of the glass in our DFT code, once with HSE06 and twice with dielectric-dependent PBE0, 6 runs (100 atoms): 205 to 472 s each on 16 vCPUs (AMD EPYC, Intel Xeon).", "melt and quench of the insulator on the channel with PET-MAD, 10 runs (270 atoms): 822 to 1,929 s each on 16 vCPUs (AMD EPYC, Intel Xeon).", "r²SCAN relaxation of the stack in our DFT code, 10 runs (366 atoms): 177 to 464 s each on 16 vCPUs (AMD EPYC, Intel Xeon)."]}